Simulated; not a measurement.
{"formula": "Zr6Zn23Si", "space_group": "Fm-3m", "property": "Bader charges", "method": {"name": "r²SCAN, with Bader's analysis of the density", "program": "our DFT code", "known_error": "In our tests on over 100 crystals, our DFT code's and VASP's mean charges of an element differed by 0.01 e in the median, and by about 0.3 e at most, in perchlorates, where our DFT code's match a calculation with all the electrons."}, "notes": ["Sites are numbered by element in the order of the structure's list, and are given only where an element's atoms differ by 0.05 e or more.", "A Bader charge is not an oxidation state: in a salt it's usually smaller, and in an alloy it also counts how the atoms share the space.", "Our own script averages the atoms' charges, and gives any maximum of the density on a bond between two like atoms of a non-metal or metalloid to those atoms.", "Electrons between the atoms, as in an electride, count as an atom's unless the density has a maximum there."], "structure": {"cell": {"a": 12.271}, "sites": [["Zr", "24e", 0.2885, 0, 0], ["Zn", "4a", 0, 0, 0], ["Zn", "24d", 0, 0.25, 0.25], ["Zn", "32f", 0.1238, 0.1238, 0.1238], ["Zn", "32f", 0.3341, 0.3341, 0.3341], ["Si", "4b", 0.5, 0.5, 0.5]], "relaxed_in": "r²SCAN", "starting_structure": "a calculated one from the Materials Project"}, "values": {"mean_charges_e": {"Zr": 1.42, "Zn": -0.29, "Si": -1.81}, "charges_of_unlike_sites_e": {"Zn1": -0.06, "Zn2": -0.33, "Zn3": -0.25, "Zn4": -0.33}, "mean_basin_volumes_Å3": {"Zr": 15.2, "Zn": 15.1, "Si": 22.5}}, "ground_state": {"method": "r²SCAN", "program": "our DFT code", "energy_above_hull_meV_per_atom": 0, "magnetic_order": "none"}, "run_times": {"this_property": ["Our DFT code, r²SCAN single point with Bader charges (30 atoms, 6×6×6 k-mesh): 27 s on 16 vCPUs (Intel Xeon)."]}}